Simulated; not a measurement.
{"fragment": "F", "formula": "F", "face": "β-Mo₂N(001)", "about": "Part of a network of reactions for the thermal atomic layer deposition of Mo2N on itself. The slab was cut from the crystal at rev-vdW-DF2's lattice (a = 4.244, c = 7.987 Å), and is 10.3 Å thick, with its lowest 67% of atoms held and Mo and N outermost. In rev-vdW-DF2 it had the lowest surface energy of 12 endings with the film's own formula, of 8 low-index faces that aren't polar, each in its smallest cell. In rev-vdW-DF2's tests of this slab with Cl, CO and an adatom, a finer k-mesh than the energies' moved an energy of adsorption by up to 0.03 eV (1.3%), a wider cell (where the site was the same) by 0.01 eV (0.4%), and more held layers by 0.01 eV (0.6%), where the percentages are of those energies' mean size. In rev-vdW-DF2 3.5% of the bulk crystal's phonon modes are imaginary, down to 125i cm⁻¹, so it may distort, though this slab didn't. By that functional's static energies this ending would take up more N wherever the film is stable, so a lone fragment here binds to a face that would probably be partly covered. Vibrations are taken on a rigid slab, so by the reduced mass the stretch of a bond to one of its N, other than H's, can be a quarter or more too low. The film is taken to be this form of the crystal, though it may grow in another, or be amorphous.", "method": "Plane-wave PAW DFT. rev-vdW-DF2 made the structures and vibrations, from starts that learned potentials proposed, and r²SCAN+rVV10, optB88-vdW and RPBE are single points on those structures. optB88-vdW is close kin to rev-vdW-DF2, so their agreement shows little, and RPBE has no dispersion, so it binds large fragments too weakly. A star marks what is adsorbed. Each fragment is alone in its cell on a clean face, where a film that grows is crowded and rough. Energies are electronic, with no zero-point energy unless they say so. The slab is Mo72N36, with its lowest 72 atoms held, in a cell of 1.08 nm² by 25 Å, with a dipole correction. Its k-mesh is 2×2 shifted for structures and 3×3 shifted for energies, which are extrapolated from a Gaussian smearing of 0.2 eV. Each energy had a search for lower electronic states. rev-vdW-DF2's also tested for a magnet, and the other methods have spin only where it found one. Free molecules and solids were relaxed in rev-vdW-DF2 too, in cells and meshes of their own, and each method has one cutoff for them and the slab. Atoms count as bonded within 1.22 times the sum of their covalent radii plus 0.1 Å, and hollows of different stacking aren't told apart. Wavenumbers are with the slab held still, so by the reduced mass the stretch of a bond to one of its atoms is too low, by up to about half where that atom is much the lighter.", "search": "The learned potential PET-MAD relaxed 32 starts, which were made by docking it at random sites. Another learned potential relaxed 48 more starts. DFT relaxed 4 of the proposed structures.", "known_errors": ["Against 9 binding energies of H, O and small molecules on Ru, Rh and Ir, derived from measurements, the mean absolute error was 0.33 eV (29% of the mean size) in rev-vdW-DF2, 0.49 (43%) in r²SCAN+rVV10, 0.33 (29%) in optB88-vdW and 0.29 (25%) in RPBE. In rev-vdW-DF2, all of them were too strong. RPBE's error is mostly that of NH₃ and two alkanes, which it binds too weakly or not at all. In rev-vdW-DF2, 7 differences between them of over 0.2 eV (0.61 on average) were 25% off, and 100% had the right sign. So rev-vdW-DF2 missed our pass mark (0.2 eV and 25%, with differences under 50% off and 85% right in sign). Trends between faces are barely tested. No measured case had a halogen, a precursor or a large ligand, or was on Mo or a compound.", "A random 75 early fragments were searched again, about three times as hard and from another seed. In rev-vdW-DF2 that found a state over 0.1 eV lower (3% of a mean formation energy) in 6 of them, by at most 0.8 eV. The larger ones among them had had about 50 to 65 starts on PET-MAD, where later ones have 112."], "adsorption_energy_eV": {"reaction": "F(g) → F*", "unpaired_electrons_in_the_gas": 1, "rev-vdW-DF2": -5.33, "r²SCAN+rVV10": -5.29, "optB88-vdW": -5.33, "RPBE": -4.89, "range": "0.44 eV, 8% of their mean size (0.04 eV without RPBE)", "signs": "agree"}, "formation_energy_eV": {"reaction": "HF(g) → F* + 0.5 H2(g)", "rev-vdW-DF2": -1.44, "r²SCAN+rVV10": -1.62, "optB88-vdW": -1.54, "RPBE": -1.21, "range": "0.41 eV, 28% of their mean size (0.18 eV without RPBE)", "signs": "agree"}, "desorption": {"about": "Whole, by detailed balance with an ideal gas, assuming that every collision sticks with no barrier, on 15 sites a nm². It may react sooner. The adsorbate's atoms vibrate harmonically on a rigid slab, with imaginary modes and those under 50 cm⁻¹ raised to that, which understates the entropy of what is loosely bound.", "°C": [200, 300, 400], "rev-vdW-DF2_zero_point_change_on_adsorbing_eV": 0.05, "free_energy_of_adsorption_at_10_Pa_eV": {"rev-vdW-DF2": [-4.32, -4.11, -3.91], "r²SCAN+rVV10": [-4.28, -4.08, -3.87], "optB88-vdW": [-4.32, -4.11, -3.91], "RPBE": [-3.88, -3.68, -3.47]}, "log10_rate_constant_per_s": {"rev-vdW-DF2": [-41.8, -32.0, -25.1], "r²SCAN+rVV10": [-41.4, -31.6, -24.8], "optB88-vdW": [-41.8, -32.0, -25.1], "RPBE": [-37.1, -28.1, -21.8], "range": [4.7, 3.9, 3.3], "range_without_RPBE": [0.4, 0.4, 0.3]}}, "in_rev-vdW-DF2": {"bonded": "F to 1 Mo", "bonds_to_the_slab_Å": {"F1–Mo(s)": [1.92]}, "bader_charge_e": -0.67, "work_function_eV": {"clean": 4.15, "with_it": 4.49}, "d_band_centre_of_the_bonded_atoms_when_clean_eV": -0.35, "largest_move_of_a_slab_atom_Å": 0.1, "wavenumbers_cm-1": "91 180 518", "poses_and_their_eV_above_it_on_the_structures_mesh": [["F to 1 Mo", 0.0], ["F to 1 Mo", 0.16]], "structure_Å": "F1 0.00 0.00 1.75; Mo(s) 0.00 0.00 -0.17"}, "run_times": ["a search for a fragment's poses with the learned potential PET-MAD (109 atoms): 199 s on 16 vCPUs (Intel Xeon).", "relaxations with a learned potential, and not DFT (109 atoms): 4 s on one shared H100.", "rev-vdW-DF2 relaxation of a slab, 5 runs (108 to 109 atoms): 56 to 190 s each on 16 vCPUs (AMD EPYC, Intel Xeon).", "rev-vdW-DF2 single point on a slab, with a search for lower electronic states, 3 runs (108 to 109 atoms): 35 to 473 s each on 16 vCPUs (AMD EPYC, Intel Xeon).", "r²SCAN+rVV10 single point on a slab, with a search for lower electronic states, 2 runs (108 to 109 atoms): 296 to 332 s each on 16 vCPUs (Intel Xeon).", "optB88-vdW single point on a slab, with a search for lower electronic states, 2 runs (108 to 109 atoms): 117 to 247 s each on 16 vCPUs (Intel Xeon).", "RPBE single point on a slab, with a search for lower electronic states, 2 runs (108 to 109 atoms): 104 to 180 s each on 16 vCPUs (Intel Xeon).", "rev-vdW-DF2 force constants of an adsorbate by finite differences in the DFT code (109 atoms): 129 s on 16 vCPUs (AMD EPYC)."]}